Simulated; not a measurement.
{"formula": "Ag6SiF12", "space_group": "R-3", "property": "magnetic moments under pressure", "method": {"name": "r²SCAN, from cells of slightly less and more volume with the shape and atoms relaxed, at 0 K", "program": "dft", "known_error": "In our tests of r²SCAN on three strongly magnetic metals, the net moment's fall with pressure was within 12% of the measured one in two of them, but three times too small in YFe₂, and in 29 crystals whose d ln m/d ln V was 1 or more, another meta-GGA found no magnetic order in half, and typically differed by a factor of two in the rest."}, "notes": ["The remaining notes are on the crystal's structure and ground state.", "Without a U, r²SCAN can turn an insulating oxide or halide with moments into a metal.", "r²SCAN can give a metal moments that are too large, or that the real one lacks, and can choose the wrong order."], "caution": "The crystal's structure or ground state is in some doubt; see the notes after the results.", "values": {"log_moment_slope_with_log_volume": -0.03, "hydrostatic_bulk_modulus_GPa": 62.0}, "structure": {"cell": {"a": 9.944, "c": 9.574}, "sites": [["Ag", "18f", 0.044, 0.2471, 0.6547], ["Si", "3a", 0, 0, 0], ["F", "18f", 0.0241, 0.2343, 0.3992], ["F", "18f", 0.0597, 0.1605, 0.8986]], "relaxed_in": "r²SCAN", "starting_structure": "a calculated one from the Open Quantum Materials Database"}, "ground_state": {"method": "r²SCAN", "program": "dft", "energy_above_hull_meV_per_atom": 9, "magnetic_order": "ferromagnetic", "kind_of_order_is_decided_in_this_method": false}, "notes_on_the_results": {"notes": ["With 2% less and more volume (steps of 0.02 in ln V), and the shape and atoms relaxed, in the same magnetic order, the pressure changes by +1.30 and −1.18 GPa, which is a bulk modulus of 62.0 GPa. Each 1% of volume changes a by 0.31% and c by 0.38%.", "The integral of the spin density's size, which is 0.11 μB per atom, changes by +0.05% when squeezed and by −0.05% when stretched, so d ln m/d ln V is −0.03. The net moment doesn't change.", "The remaining notes are on the crystal's structure and ground state.", "The magnetic order is undecided, since the lowest states are too close to rank with confidence.", "The ground state's Fermi level lies about 0.3 eV below a gap of about 1.7 eV, with 2 holes between them for every 19 atoms."]}, "run_times": {"this_property": ["r²SCAN relaxation in a fixed cell, 7 runs (19 atoms, 325 k-points, spin-polarised): from 32 s (2 steps) to 72 s (5 steps) on 16 vCPUs (AMD EPYC), summing to 5.8 min."]}}